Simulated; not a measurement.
{"formula": "Cs2KMg2H7", "space_group": "I4/mmm", "property": "band gap", "method": {"name": "HSE06, without phonons or spin–orbit coupling, but for the values that name the coupling", "program": "dft", "known_error": "In our tests on crystals other than halides to which it gave 4 to 6 eV, HSE06 missed 14 measured band gaps by 0.4 eV on average, nearly always too narrow, and 28 edges of absorption by as much, either way."}, "notes": ["HSE06's band edges were sought on its k-mesh, at points where the ground state's bands lie at or near their edges, and where its own levels pointed to a narrower gap. So a place that symmetry doesn't fix is usually taken from those bands, and is only rough.", "Coordinates of k are in the reciprocal axes of the conventional cell."], "values": {"band_gap_eV": 4.22, "gap_type": "indirect", "valence_top_at": "near k = (0.46, 0, 0)", "conduction_bottom_at": "zone-boundary point k = (0.5, 0.5, 0.5)", "least_direct_gap_eV": 4.26, "least_direct_gap_at": "zone-boundary point k = (0.5, 0, 0.5)", "band_gap_with_spin_orbit_eV": 4.22}, "structure": {"cell": {"a": 4.169, "c": 22.845}, "sites": [["Cs", "4e", 0, 0, 0.1828], ["K", "2a", 0, 0, 0], ["Mg", "4e", 0, 0, 0.4147], ["H", "2b", 0, 0, 0.5], ["H", "4e", 0, 0, 0.3296], ["H", "8g", 0, 0.5, 0.0853]], "relaxed_in": "r²SCAN", "starting_structure": "a calculated one from the Alexandria database"}, "ground_state": {"method": "r²SCAN", "program": "dft", "energy_above_hull_meV_per_atom": 15, "band_gap_eV": 3.77, "magnetic_order": "none"}, "notes_on_the_results": {"notes": ["Spin–orbit coupling doesn't change the gap in r²SCAN on this structure, and so is taken not to change HSE06's."]}, "run_times": {"this_property": ["HSE06 single point with band energies (12 atoms, 25 k-points, bands at 7 k-points): 7 s on 16 vCPUs (Intel Xeon).", "r²SCAN+SOC single point with band energies (12 atoms, 49 k-points, with a search for the band edges over many further k-points): 8 s on 16 vCPUs (Intel Xeon).", "Together these used 4.0 vCPU-minutes.", "Of these, the runs added for a study of the band edges with spin–orbit coupling (methods run: r²SCAN+SOC) used 2.1 vCPU-minutes.", "A calculation may also rest on runs that weren't added for it."]}}